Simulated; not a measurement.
{"formula": "Ba3Pd7B2", "space_group": "R-3m", "property": "optical response and colour of a metal", "method": {"name": "r²SCAN", "program": "dft", "known_error": "In our tests on 21 metals, its reflectance near 633 nm missed the measured one by 4 percentage points in the median, but by 19 to 28 in copper, TiN and AuAl₂, and in an earlier test by 38 in VN."}, "notes": ["The spectrum is that of independent particles, without local fields or spin–orbit coupling. The free electrons' damping isn't calculated, but taken as 0.1 eV. The transitions between bands are smeared by 0.1 eV, and their lifetimes, which would smooth peaks and dips, are left out.", "A reflectance is a flat surface's at normal incidence, and the colour is that of its mirror reflection in daylight. They and ε are means over polarisations. The film is free-standing and has that mean ε, and the sunlight is AM1.5G. The sphere is far smaller than the wavelength, and a value for a range is a mean over photon energy.", "The lowest plasmon is taken as the first energy at which ε₁ rises through zero with an ε₂ under 2, or under 5 if that zero is sharp. The strongest peak of energy loss can lie far higher. Over 8 eV ε₁ often grazes zero, so the plasmon can be many eV wide, and another zero could have counted. Its energy hasn't been tested against measurement."], "values": {"unscreened_plasma_energy_of_free_electrons_eV": 2.54, "least_unscreened_plasma_energy_over_polarisations_eV": 2.19, "polarisation_of_plasmon_and_onset": "along c", "lowest_plasmon_eV": 15.81, "interband_onset_eV": null, "reflectance_percent": {"450 nm": 45, "550 nm": 42, "633 nm": 45, "650 nm": 45}, "permittivity_at_633_nm": {"ε1": 3.7, "ε2": 15}, "interband_ε2": {"0.5 eV": 70, "0.75 eV": 35, "1 eV": 21, "1.25 eV": 14, "1.5 eV": 14, "2 eV": 15, "3 eV": 13, "5 eV": 5.8}, "colour_CIELAB": {"L*": 72, "a*": 2, "b*": -2, "C*": 3}, "sunlight_absorbed_by_an_opaque_piece_percent": 50, "daylight_through_a_10_nm_film_percent": 31, "width_of_hyperbolic_range_eV": 0.0, "absorption_of_a_small_sphere_in_water_um2_per_um3": {"400 to 700 nm": 15, "700 to 1350 nm": 7.5}, "mean_interband_ε2_from_800_to_2500_nm": 28}, "structure": {"cell": {"a": 5.705, "c": 23.929}, "sites": [["Ba", "3a", 0, 0, 0], ["Ba", "6c", 0, 0, 0.1433], ["Pd", "3b", 0, 0, 0.5], ["Pd", "18h", 0.1652, 0.8348, 0.3945], ["B", "6c", 0, 0, 0.331]], "relaxed_in": "r²SCAN", "starting_structure": "a calculated one, made by putting other elements into a structure from the Materials Project or the Crystallography Open Database and relaxing it with the learned potential PET-OMat"}, "ground_state": {"method": "r²SCAN", "program": "dft", "energy_above_hull_meV_per_atom": 47, "magnetic_order": "none"}, "notes_on_the_results": {"notes": ["The free electrons' plasma energy is 2.54 eV (2.2 across c and 3.1 along c). The plasmon is given for light polarised along c, where the crystal conducts best. That polarisation's ε₁ first rises through zero at 1.72 eV, but with an ε₂ of 11 that is too damped to count as a plasmon. The lowest zero that is sharp, or has little loss, is the plasmon at 15.81 eV.", "For light polarised along c, the ε₂ of the transitions between bands is already over 1 at 0.3 eV, the lowest energy that is looked at, so no onset is given. A clear window, in which it stays under 1 just above the plasmon, is looked for only where the plasmon lies under 5 eV.", "At 633 nm, depending on the polarisation, it reflects 48% across c and 40% along c, a contrast of 8 points.", "Between 0.5 and 5 eV, a small sphere of it in water absorbs with its most prominent peak at 1.20 eV, where its cross-section for each volume is 8.7 μm² per μm³ and ε is 0.61 + 11i for the polarisation that absorbs most. By 5 eV that cross-section has risen further, to 80. The sphere's plasmon needs ε₁ near −3.5 and a small ε₂.", "From 3.03 eV to 3.90 eV, ε₁ is negative for one polarisation and positive for another, and that is the widest of several such stretches. But to count as hyperbolic it has to be larger in size than ε₂ in both, and no such range is 0.05 eV wide. Within that stretch it comes nearest at 3.72 eV, where ε is 1.5 + 10i across c and −3.0 + 9.6i along c."]}, "run_times": {"this_property": ["r²SCAN single point with independent-particle optics (12 atoms, 320 k-points, 198 bands, k·p interpolation between the k-points): 2.8 min on 4 vCPUs (AMD EPYC)."]}}